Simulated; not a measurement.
{"material": "amorphous Hf₀.₈P₀.₂O₂.₁ on Ge", "family": "amorphous insulators on silicon, germanium and other cubic channels", "design": {"channel": "Ge", "host": "Hf", "guest": "P", "share": 0.2, "nitrogen": 0}, "what": "one periodic stack of amorphous Hf₀.₈P₀.₂O₂.₁ and Ge(001), with two interfaces", "formula": "Hf32Ge88O100P8", "method": "A stack is periodic, with two abrupt interfaces on Ge(001), and has no native oxide, interlayer, hydrogen or fixed charge. The insulator has just enough extra anions to take the electrons of the faces' cut bonds. The insulator was melted and quenched between the faces by the learned potential PET-MAD, with every mass set to 25 u, under restraints that keep the channel whole, its back bonds free of anions, the anions apart and the film unpolarised. Then r²SCAN relaxed it for up to about eight steps at one k-point, with the channel's inner planes held, and lined up the two sides by the potentials at their atoms. The insulator's edges are medians over 6 cells of the glass alone, which PET-MAD quenched and r²SCAN relaxed. They are from PBE0 with 1/ε∞ of exact exchange, in one snapshot of PET-MAD's zero-point and 300 K vibrations. The channel's edges are HSE06's at r²SCAN's lattice, with the valence edge raised as spin–orbit coupling raises r²SCAN's. The code is our DFT code, but for the channel's lattice and spin–orbit shift and the glass's ε∞, which are VASP's.", "check_against_measurements": {"summary": "This method failed its check, against internal photoemission from one group on 12 channels and photoemission from seven groups on silicon. Between channels, a change in the insulator's conduction edge over the channel's valence edge was 0.68 eV off (root mean square), where 0.5 was allowed and predicting no change gives 0.70. A change of insulator was 0.69 eV off for electrons, against 0.64, and 0.87 for holes, against 0.92. Without silica, both were about twice as far off as predicting no change. Against internal photoemission, the conduction edges of insulators other than silica lay 0.5 eV too low on silicon, on average, and 0.5 eV too high on germanium. Barriers for holes were 0.7 eV too high on average, and Al₂O₃'s and HfO₂'s on silicon 0.9 to 2.3 eV too high. Nine of the alloy channels weren't compared, SiGe among them. The channel's gap, which the barrier for electrons subtracts, is unchecked, as are the density, the permittivity and the bonds.", "properties": {}}, "caveats": ["The potential feels no long-range field, and it sets where the ions near the interface end up, and so the interface's dipole. Melting eight pairs again in r²SCAN moved their mean barriers by up to 0.7 eV, and the standard errors leave that out.", "A stack has a gap if r²SCAN gives it over 0.3 eV at its one k-point. The others are averaged in, and the mean is unsound if they are the majority.", "By our own rule, a cell is partly crystallised if its cations' strongest Bragg peak is over half a perfect crystal's. Glassy ones have 0.15 to 0.4 of it, and some lie between.", "The hybrid's gaps of these glasses can miss those of real films by about 2 eV either way. Silica's is 9.9 eV against a measured 8.9 (Afanas'ev and Stesmans, 2000)."], "against_photoemission": "This very pair wasn't compared. In the check's HfO₂ on Ge, the insulator's conduction edge over the channel's valence edge is 0.52 eV above one group's measured value, and the barrier for holes is within 0.1 eV of what follows from that group's gap of the insulator. This design may miss by another amount.", "this_stack": {"electron_barrier_ev": 3.283, "hole_barrier_ev": 3.056, "r2scan_gap_at_one_k_point_ev": 0.845}, "mean_of_all_stacks": {"electron_barrier_ev": 3.07, "hole_barrier_ev": 3.269, "percent_with_a_gap": 90.0}, "partly_crystallised": false, "strongest_bragg_peak_of_the_cations": 0.243, "mean_atom_of_the_channel_faces": {"bonds_to_insulator_anions": 2.0, "bonds_to_insulator_cations": 0.0, "bonds_along_the_face": 0.125, "share_with_under_four_bonds": 0.0}, "largest_force_left_ev_angstrom": 0.168, "quench_ps": 13.8, "structure_from_learned_potential": {"lattice_angstrom": [[11.361, 0.0, 0.0], [0.0, 11.361, 0.0], [0.0, 0.0, 32.228]], "sites_fractional": [["Ge", 0.987, 0.9783, 0.4369], ["Ge", 0.2982, 0.2994, 0.4419], ["Ge", 0.022, 0.5137, 0.4494], ["Ge", 0.2272, 0.7267, 0.4405], ["Ge", 0.5091, 0.083, 0.4638], ["Ge", 0.7367, 0.2173, 0.4367], ["Ge", 0.4748, 0.4501, 0.4501], ["Ge", 0.7749, 0.7821, 0.4367], ["Ge", 0.133, 0.3814, 0.4003], ["Ge", 0.3786, 0.1306, 0.4013], ["Ge", 0.1246, 0.8651, 0.3946], ["Ge", 0.3864, 0.6163, 0.4034], ["Ge", 0.6198, 0.3676, 0.3985], ["Ge", 0.882, 0.1207, 0.3934], ["Ge", 0.619, 0.896, 0.4003], ["Ge", 0.879, 0.6212, 0.3999], ["Ge", 0.007, 0.255, 0.3546], ["Ge", 0.2525, 0.9997, 0.3557], ["Ge", 0.9972, 0.7439, 0.352], ["Ge", 0.255, 0.5051, 0.3545], ["Ge", 0.5006, 0.2471, 0.3527], ["Ge", 0.7496, 0.9993, 0.3516], ["Ge", 0.5039, 0.7507, 0.3561], ["Ge", 0.7484, 0.4976, 0.3557], ["Ge", 0.125, 0.125, 0.3085], ["Ge", 0.375, 0.375, 0.3085], ["Ge", 0.125, 0.625, 0.3085], ["Ge", 0.375, 0.875, 0.3085], ["Ge", 0.625, 0.125, 0.3085], ["Ge", 0.875, 0.375, 0.3085], ["Ge", 0.625, 0.625, 0.3085], ["Ge", 0.875, 0.875, 0.3085], ["Ge", 0.0, 0.0, 0.2644], ["Ge", 0.25, 0.25, 0.2644], ["Ge", 0.0, 0.5, 0.2644], ["Ge", 0.25, 0.75, 0.2644], ["Ge", 0.5, 0.0, 0.2644], ["Ge", 0.75, 0.25, 0.2644], ["Ge", 0.5, 0.5, 0.2644], ["Ge", 0.75, 0.75, 0.2644], ["Ge", 0.125, 0.375, 0.2203], ["Ge", 0.375, 0.125, 0.2203], ["Ge", 0.125, 0.875, 0.2203], ["Ge", 0.375, 0.625, 0.2203], ["Ge", 0.625, 0.375, 0.2203], ["Ge", 0.875, 0.125, 0.2203], ["Ge", 0.625, 0.875, 0.2203], ["Ge", 0.875, 0.625, 0.2203], ["Ge", 0.0, 0.25, 0.1763], ["Ge", 0.25, 0.0, 0.1763], ["Ge", 0.0, 0.75, 0.1763], ["Ge", 0.25, 0.5, 0.1763], ["Ge", 0.5, 0.25, 0.1763], ["Ge", 0.75, 0.0, 0.1763], ["Ge", 0.5, 0.75, 0.1763], ["Ge", 0.75, 0.5, 0.1763], ["Ge", 0.125, 0.125, 0.1322], ["Ge", 0.375, 0.375, 0.1322], ["Ge", 0.125, 0.625, 0.1322], ["Ge", 0.375, 0.875, 0.1322], ["Ge", 0.625, 0.125, 0.1322], ["Ge", 0.875, 0.375, 0.1322], ["Ge", 0.625, 0.625, 0.1322], ["Ge", 0.875, 0.875, 0.1322], ["Ge", 0.0028, 0.9961, 0.0887], ["Ge", 0.2562, 0.2465, 0.0873], ["Ge", 0.9985, 0.5014, 0.0891], ["Ge", 0.2579, 0.7458, 0.0887], ["Ge", 0.4979, 0.9996, 0.0876], ["Ge", 0.7537, 0.2465, 0.0888], ["Ge", 0.5042, 0.4964, 0.0857], ["Ge", 0.747, 0.7499, 0.0858], ["Ge", 0.1227, 0.3709, 0.0487], ["Ge", 0.3854, 0.1292, 0.0407], ["Ge", 0.128, 0.868, 0.047], ["Ge", 0.3893, 0.6325, 0.0421], ["Ge", 0.6272, 0.3616, 0.0426], ["Ge", 0.8847, 0.1253, 0.0461], ["Ge", 0.6091, 0.8658, 0.0425], ["Ge", 0.8755, 0.6224, 0.0424], ["Ge", 0.0007, 0.2577, 0.001], ["Ge", 0.2678, 0.9788, 0.0055], ["Ge", 0.0247, 0.7297, 0.0], ["Ge", 0.2334, 0.5167, 0.011], ["Ge", 0.5382, 0.2179, 0.9925], ["Ge", 0.7359, 0.0101, 0.0113], ["Ge", 0.494, 0.7544, 0.9856], ["Ge", 0.7835, 0.4584, 0.004], ["Hf", 0.6344, 0.2973, 0.5306], ["O", 0.7168, 0.7036, 0.4786], ["O", 0.8037, 0.6657, 0.9168], ["O", 0.1065, 0.1304, 0.7761], ["O", 0.7882, 0.6004, 0.8297], ["O", 0.9767, 0.0187, 0.9389], ["O", 0.9882, 0.4566, 0.7047], ["O", 0.2599, 0.4777, 0.7712], ["Hf", 0.2564, 0.6635, 0.7618], ["O", 0.4866, 0.3697, 0.7613], ["P", 0.9048, 0.9089, 0.941], ["O", 0.4381, 0.0099, 0.9012], ["O", 0.3299, 0.1993, 0.7412], ["O", 0.6466, 0.1069, 0.9817], ["O", 0.9864, 0.4564, 0.498], ["Hf", 0.2202, 0.5643, 0.9195], ["O", 0.5028, 0.7214, 0.6593], ["O", 0.0455, 0.9762, 0.69], ["O", 0.8268, 0.0777, 0.6247], ["O", 0.157, 0.324, 0.8102], ["O", 0.1281, 0.6192, 0.9815], ["O", 0.6432, 0.6704, 0.9725], ["O", 0.9856, 0.2037, 0.7012], ["P", 0.8196, 0.5297, 0.7907], ["O", 0.3631, 0.8659, 0.9845], ["Hf", 0.1543, 0.8003, 0.8419], ["O", 0.5075, 0.3599, 0.5667], ["O", 0.6497, 0.3477, 0.6321], ["O", 0.7698, 0.2478, 0.6873], ["O", 0.4938, 0.5002, 0.6341], ["Hf", 0.073, 0.4428, 0.7609], ["O", 0.2146, 0.8305, 0.7824], ["Hf", 0.6328, 0.7915, 0.6895], ["O", 0.2915, 0.4653, 0.9646], ["O", 0.4421, 0.9927, 0.7926], ["O", 0.2248, 0.6385, 0.8247], ["O", 0.261, 0.8021, 0.486], ["O", 0.6558, 0.0766, 0.4439], ["O", 0.4024, 0.546, 0.7163], ["O", 0.6419, 0.6786, 0.7361], ["Hf", 0.3347, 0.3711, 0.717], ["O", 0.9239, 0.4467, 0.7982], ["O", 0.4656, 0.3159, 0.6757], ["O", 0.4074, 0.3224, 0.8437], ["O", 0.2457, 0.4638, 0.6675], ["O", 0.8157, 0.9105, 0.9776], ["O", 0.0597, 0.2423, 0.5472], ["O", 0.7619, 0.2764, 0.4851], ["O", 0.4571, 0.7517, 0.9312], ["O", 0.8376, 0.7947, 0.6959], ["Hf", 0.814, 0.7525, 0.8618], ["Hf", 0.0911, 0.3616, 0.6609], ["O", 0.1644, 0.4592, 0.8781], ["O", 0.6014, 0.6312, 0.5628], ["O", 0.189, 0.907, 0.616], ["Hf", 0.3184, 0.8791, 0.9173], ["O", 0.7324, 0.4822, 0.9517], ["O", 0.1246, 0.6257, 0.4643], ["Hf", 0.4277, 0.1999, 0.8914], ["O", 0.3911, 0.8368, 0.554], ["O", 0.3683, 0.5526, 0.8875], ["Hf", 0.2744, 0.7131, 0.5394], ["P", 0.1562, 0.1867, 0.8157], ["O", 0.5057, 0.0049, 0.5771], ["O", 0.0871, 0.6176, 0.7466], ["O", 0.1085, 0.7608, 0.5675], ["Hf", 0.7934, 0.2539, 0.617], ["Hf", 0.4686, 0.5236, 0.5599], ["O", 0.1866, 0.9473, 0.8777], ["O", 0.8859, 0.8759, 0.4598], ["O", 0.8008, 0.3587, 0.5633], ["O", 0.426, 0.7284, 0.7662], ["Hf", 0.5326, 0.5665, 0.758], ["Hf", 0.3911, 0.8936, 0.7458], ["O", 0.5379, 0.9101, 0.7164], ["Hf", 0.1647, 0.133, 0.7143], ["O", 0.1562, 0.3258, 0.7244], ["O", 0.6371, 0.8138, 0.852], ["Hf", 0.876, 0.946, 0.6664], ["O", 0.2168, 0.9971, 0.9541], ["O", 0.0771, 0.158, 0.8533], ["Hf", 0.9732, 0.3878, 0.5551], ["Hf", 0.3646, 0.6177, 0.6569], ["O", 0.1854, 0.2135, 0.6602], ["Hf", 0.6813, 0.9974, 0.5911], ["O", 0.9796, 0.7776, 0.8437], ["O", 0.6112, 0.5822, 0.8993], ["O", 0.8312, 0.0511, 0.7152], ["O", 0.6208, 0.4518, 0.6986], ["O", 0.506, 0.2602, 0.9422], ["O", 0.0646, 0.0563, 0.4743], ["Hf", 0.6652, 0.312, 0.7409], ["O", 0.8931, 0.3622, 0.9864], ["O", 0.2829, 0.743, 0.6998], ["P", 0.6948, 0.6036, 0.935], ["O", 0.2691, 0.1981, 0.9103], ["O", 0.8311, 0.2422, 0.7579], ["O", 0.334, 0.6272, 0.5951], ["O", 0.2069, 0.7364, 0.9042], ["Hf", 0.9843, 0.6462, 0.6066], ["O", 0.5938, 0.1719, 0.7607], ["O", 0.5209, 0.2016, 0.4975], ["O", 0.3506, 0.5761, 0.5168], ["O", 0.2823, 0.1431, 0.8235], ["O", 0.8359, 0.8923, 0.9012], ["O", 0.7026, 0.902, 0.6436], ["P", 0.8608, 0.1826, 0.7165], ["Hf", 0.125, 0.1062, 0.9114], ["P", 0.4206, 0.9652, 0.543], ["O", 0.8767, 0.6406, 0.5595], ["O", 0.0717, 0.2197, 0.9563], ["O", 0.9571, 0.3128, 0.6217], ["O", 0.537, 0.1309, 0.8452], ["O", 0.3114, 0.0418, 0.5405], ["O", 0.5516, 0.4584, 0.4979], ["Hf", 0.7324, 0.7133, 0.5386], ["O", 0.073, 0.9829, 0.5553], ["Hf", 0.1543, 0.1223, 0.5202], ["O", 0.705, 0.4597, 0.7788], ["P", 0.5571, 0.4037, 0.6589], ["O", 0.9848, 0.7992, 0.9513], ["Hf", 0.4445, 0.1995, 0.7912], ["P", 0.0831, 0.8867, 0.5862], ["Hf", 0.9399, 0.6402, 0.7022], ["O", 0.8512, 0.6145, 0.7564], ["O", 0.3932, 0.8218, 0.8578], ["O", 0.9692, 0.8646, 0.6119], ["Hf", 0.2935, 0.4592, 0.8358], ["Hf", 0.4874, 0.6693, 0.8669], ["O", 0.0681, 0.7144, 0.6645], ["O", 0.4756, 0.5642, 0.8182], ["O", 0.7337, 0.8815, 0.5524], ["O", 0.4857, 0.9619, 0.4998], ["Hf", 0.5157, 0.9529, 0.8469], ["O", 0.8737, 0.5937, 0.6483], ["O", 0.0648, 0.496, 0.5957], ["O", 0.2477, 0.2356, 0.4877], ["O", 0.6863, 0.1676, 0.572], ["Hf", 0.1687, 0.8618, 0.6752], ["O", 0.2683, 0.98, 0.7093]]}, "structure_after_r2scan": {"lattice_angstrom": [[11.361, 0.0, 0.0], [0.0, 11.361, 0.0], [0.0, 0.0, 32.228]], "sites_fractional": [["Ge", 0.9895, 0.9786, 0.4357], ["Ge", 0.2935, 0.3066, 0.4417], ["Ge", 0.0161, 0.5188, 0.4478], ["Ge", 0.2244, 0.7273, 0.4392], ["Ge", 0.482, 0.0783, 0.4602], ["Ge", 0.7245, 0.2046, 0.433], ["Ge", 0.4752, 0.4478, 0.4438], ["Ge", 0.7816, 0.7842, 0.4382], ["Ge", 0.1294, 0.3859, 0.4], ["Ge", 0.3595, 0.1349, 0.3991], ["Ge", 0.123, 0.8639, 0.3936], ["Ge", 0.3847, 0.6197, 0.4038], ["Ge", 0.615, 0.3598, 0.3948], ["Ge", 0.8844, 0.1212, 0.3936], ["Ge", 0.6423, 0.9047, 0.3993], ["Ge", 0.8747, 0.6228, 0.3989], ["Ge", 0.0073, 0.2576, 0.3539], ["Ge", 0.2477, 0.9977, 0.3534], ["Ge", 0.9952, 0.7432, 0.3511], ["Ge", 0.2552, 0.5068, 0.3539], ["Ge", 0.4934, 0.2404, 0.3508], ["Ge", 0.7581, 0.0072, 0.3487], ["Ge", 0.502, 0.7578, 0.3576], ["Ge", 0.7464, 0.4951, 0.3546], ["Ge", 0.125, 0.125, 0.3085], ["Ge", 0.375, 0.375, 0.3085], ["Ge", 0.125, 0.625, 0.3085], ["Ge", 0.375, 0.875, 0.3085], ["Ge", 0.625, 0.125, 0.3085], ["Ge", 0.875, 0.375, 0.3085], ["Ge", 0.625, 0.625, 0.3085], ["Ge", 0.875, 0.875, 0.3085], ["Ge", 0.0, 0.0, 0.2644], ["Ge", 0.25, 0.25, 0.2644], ["Ge", 0.0, 0.5, 0.2644], ["Ge", 0.25, 0.75, 0.2644], ["Ge", 0.5, 0.0, 0.2644], ["Ge", 0.75, 0.25, 0.2644], ["Ge", 0.5, 0.5, 0.2644], ["Ge", 0.75, 0.75, 0.2644], ["Ge", 0.125, 0.375, 0.2203], ["Ge", 0.375, 0.125, 0.2203], ["Ge", 0.125, 0.875, 0.2203], ["Ge", 0.375, 0.625, 0.2203], ["Ge", 0.625, 0.375, 0.2203], ["Ge", 0.875, 0.125, 0.2203], ["Ge", 0.625, 0.875, 0.2203], ["Ge", 0.875, 0.625, 0.2203], ["Ge", 0.0, 0.25, 0.1763], ["Ge", 0.25, 0.0, 0.1763], ["Ge", 0.0, 0.75, 0.1763], ["Ge", 0.25, 0.5, 0.1763], ["Ge", 0.5, 0.25, 0.1763], ["Ge", 0.75, 0.0, 0.1763], ["Ge", 0.5, 0.75, 0.1763], ["Ge", 0.75, 0.5, 0.1763], ["Ge", 0.125, 0.125, 0.1322], ["Ge", 0.375, 0.375, 0.1322], ["Ge", 0.125, 0.625, 0.1322], ["Ge", 0.375, 0.875, 0.1322], ["Ge", 0.625, 0.125, 0.1322], ["Ge", 0.875, 0.375, 0.1322], ["Ge", 0.625, 0.625, 0.1322], ["Ge", 0.875, 0.875, 0.1322], ["Ge", 0.9982, 0.0009, 0.0883], ["Ge", 0.2519, 0.2505, 0.0879], ["Ge", 0.9958, 0.5024, 0.0892], ["Ge", 0.2531, 0.7507, 0.0885], ["Ge", 0.4956, 0.001, 0.0876], ["Ge", 0.7503, 0.2502, 0.0874], ["Ge", 0.5015, 0.4991, 0.0856], ["Ge", 0.7431, 0.753, 0.0863], ["Ge", 0.116, 0.3701, 0.0475], ["Ge", 0.381, 0.1337, 0.0414], ["Ge", 0.1244, 0.8754, 0.0458], ["Ge", 0.3791, 0.6318, 0.0421], ["Ge", 0.6249, 0.3693, 0.0401], ["Ge", 0.878, 0.1263, 0.0435], ["Ge", 0.6048, 0.8673, 0.0417], ["Ge", 0.8706, 0.6255, 0.0432], ["Ge", 0.99, 0.263, 0.9988], ["Ge", 0.2639, 0.9877, 0.005], ["Ge", 0.0178, 0.733, 0.0026], ["Ge", 0.2261, 0.5154, 0.0101], ["Ge", 0.5311, 0.2227, 0.9925], ["Ge", 0.7264, 0.0127, 0.0086], ["Ge", 0.4798, 0.7555, 0.9875], ["Ge", 0.7795, 0.4708, 0.0009], ["Hf", 0.617, 0.3069, 0.5245], ["O", 0.7102, 0.7129, 0.4788], ["O", 0.7644, 0.699, 0.9109], ["O", 0.0641, 0.1404, 0.7729], ["O", 0.7647, 0.6228, 0.8264], ["O", 0.9798, 0.0134, 0.9489], ["O", 0.96, 0.472, 0.7001], ["O", 0.2239, 0.4795, 0.7707], ["Hf", 0.2338, 0.6659, 0.7602], ["O", 0.4572, 0.3847, 0.7605], ["P", 0.901, 0.9091, 0.9419], ["O", 0.4261, 0.0224, 0.8993], ["O", 0.2986, 0.2131, 0.7385], ["O", 0.6375, 0.1123, 0.9798], ["O", 0.9688, 0.4674, 0.4959], ["Hf", 0.1903, 0.5688, 0.9204], ["O", 0.4799, 0.7241, 0.6576], ["O", 0.0182, 0.9915, 0.6878], ["O", 0.8017, 0.0915, 0.6223], ["O", 0.1138, 0.3262, 0.8105], ["O", 0.1178, 0.622, 0.9825], ["O", 0.6262, 0.6755, 0.9725], ["O", 0.9506, 0.2197, 0.6978], ["P", 0.7917, 0.5448, 0.789], ["O", 0.3628, 0.8792, 0.9836], ["Hf", 0.1415, 0.8049, 0.8411], ["O", 0.4854, 0.3723, 0.5588], ["O", 0.6229, 0.3715, 0.6284], ["O", 0.7343, 0.2596, 0.6836], ["O", 0.4555, 0.5055, 0.6336], ["Hf", 0.0372, 0.4538, 0.7567], ["O", 0.1954, 0.8355, 0.7817], ["Hf", 0.6039, 0.806, 0.6874], ["O", 0.2743, 0.4675, 0.962], ["O", 0.419, 0.003, 0.7913], ["O", 0.2118, 0.6405, 0.8237], ["O", 0.2515, 0.8074, 0.4844], ["O", 0.6237, 0.0467, 0.4343], ["O", 0.368, 0.5609, 0.7181], ["O", 0.6182, 0.6979, 0.7347], ["Hf", 0.3057, 0.3834, 0.7167], ["O", 0.8948, 0.4601, 0.7968], ["O", 0.4503, 0.3254, 0.6777], ["O", 0.368, 0.3286, 0.8409], ["O", 0.2204, 0.4731, 0.6665], ["O", 0.7918, 0.9131, 0.9708], ["O", 0.0415, 0.2592, 0.5435], ["O", 0.7492, 0.2435, 0.4834], ["O", 0.436, 0.7467, 0.9333], ["O", 0.8133, 0.8106, 0.694], ["Hf", 0.8015, 0.7806, 0.8559], ["Hf", 0.0629, 0.3745, 0.6574], ["O", 0.1152, 0.4743, 0.8793], ["O", 0.5817, 0.6344, 0.5614], ["O", 0.1667, 0.9218, 0.6146], ["Hf", 0.3143, 0.8875, 0.9167], ["O", 0.7411, 0.5067, 0.9479], ["O", 0.1214, 0.6271, 0.4633], ["Hf", 0.4107, 0.2108, 0.8909], ["O", 0.3662, 0.8455, 0.5546], ["O", 0.3329, 0.5338, 0.8852], ["Hf", 0.2543, 0.7197, 0.5382], ["P", 0.1184, 0.1873, 0.8133], ["O", 0.4854, 0.0127, 0.5755], ["O", 0.063, 0.6276, 0.7438], ["O", 0.0874, 0.776, 0.5651], ["Hf", 0.7624, 0.2671, 0.6138], ["Hf", 0.4445, 0.5342, 0.5659], ["O", 0.1756, 0.9488, 0.8782], ["O", 0.8905, 0.8787, 0.461], ["O", 0.7759, 0.3666, 0.5576], ["O", 0.4002, 0.7385, 0.7648], ["Hf", 0.511, 0.586, 0.7577], ["Hf", 0.3599, 0.9036, 0.7457], ["O", 0.5002, 0.92, 0.7122], ["Hf", 0.1317, 0.1461, 0.7119], ["O", 0.1244, 0.3366, 0.7215], ["O", 0.6566, 0.8743, 0.8438], ["Hf", 0.8495, 0.9618, 0.6648], ["O", 0.2167, 0.0098, 0.9532], ["O", 0.0485, 0.1497, 0.8521], ["Hf", 0.95, 0.4, 0.5536], ["Hf", 0.3334, 0.6326, 0.6581], ["O", 0.1515, 0.2234, 0.6569], ["Hf", 0.6604, 0.0082, 0.589], ["O", 0.9715, 0.7835, 0.8379], ["O", 0.5845, 0.5811, 0.9014], ["O", 0.7999, 0.0658, 0.7129], ["O", 0.5948, 0.4741, 0.6963], ["O", 0.4876, 0.2648, 0.9429], ["O", 0.0653, 0.066, 0.4712], ["Hf", 0.6274, 0.3258, 0.7385], ["O", 0.8879, 0.3728, 0.9843], ["O", 0.2576, 0.7594, 0.6987], ["P", 0.6768, 0.6185, 0.9327], ["O", 0.2482, 0.2033, 0.9044], ["O", 0.7962, 0.2593, 0.7543], ["O", 0.3022, 0.642, 0.5963], ["O", 0.2046, 0.7382, 0.9024], ["Hf", 0.9675, 0.6591, 0.605], ["O", 0.5593, 0.1838, 0.7573], ["O", 0.5114, 0.2024, 0.489], ["O", 0.3414, 0.5848, 0.5188], ["O", 0.2459, 0.1459, 0.8169], ["O", 0.8615, 0.9047, 0.8974], ["O", 0.6757, 0.9163, 0.6419], ["P", 0.8262, 0.1982, 0.7134], ["Hf", 0.1091, 0.1064, 0.9106], ["P", 0.3991, 0.9717, 0.5424], ["O", 0.8613, 0.647, 0.5575], ["O", 0.0559, 0.2277, 0.9527], ["O", 0.9266, 0.3264, 0.6176], ["O", 0.5105, 0.1484, 0.8423], ["O", 0.2926, 0.0514, 0.5392], ["O", 0.5664, 0.4532, 0.4874], ["Hf", 0.7146, 0.719, 0.5389], ["O", 0.0528, 0.9982, 0.5535], ["Hf", 0.1396, 0.1364, 0.5192], ["O", 0.6776, 0.4745, 0.7768], ["P", 0.5324, 0.418, 0.6583], ["O", 0.9678, 0.7916, 0.9534], ["Hf", 0.4113, 0.2087, 0.7896], ["P", 0.0616, 0.9014, 0.5844], ["Hf", 0.9135, 0.6576, 0.6996], ["O", 0.8259, 0.6221, 0.7526], ["O", 0.3973, 0.8271, 0.8589], ["O", 0.9474, 0.8794, 0.6098], ["Hf", 0.2385, 0.4524, 0.8359], ["Hf", 0.4476, 0.656, 0.8716], ["O", 0.0467, 0.7282, 0.6625], ["O", 0.4847, 0.5904, 0.8186], ["O", 0.7134, 0.8877, 0.5517], ["O", 0.4634, 0.9639, 0.4989], ["Hf", 0.506, 0.968, 0.8438], ["O", 0.8496, 0.6142, 0.645], ["O", 0.0442, 0.505, 0.5958], ["O", 0.2406, 0.246, 0.4875], ["O", 0.6571, 0.1798, 0.5706], ["Hf", 0.1436, 0.8784, 0.6737], ["O", 0.2379, 0.9943, 0.7092]]}, "definitions": "The barrier for holes is the channel's valence edge less the insulator's, and that for electrons is the insulator's conduction edge less the channel's. By our own rule, the glass's valence edge passes over one filled level for every 20 anions, which in oxides usually puts it 0.2 to 0.7 eV under the highest, and with nitrogen can put it further. Its conduction edge passes over up to as many empty levels that are spread over fewer than ten atoms.", "run_times": ["r²SCAN and HSE06 on the channel's crystal in our DFT code (8 atoms): 44 s on 16 vCPUs (Intel Xeon).", "melt, quench and vibrations of the glass with PET-MAD, 6 runs (93 atoms): 1,009 to 1,897 s each on 4 vCPUs (AMD EPYC, Intel Xeon).", "r²SCAN relaxation of the glass in our DFT code, 6 runs (93 atoms): 113 to 845 s each on 16 vCPUs (AMD EPYC).", "levels of the glass in our DFT code, once with HSE06 and twice with dielectric-dependent PBE0, 6 runs (93 atoms): 370 to 1,429 s each on 16 vCPUs (AMD EPYC, Intel Xeon).", "melt and quench of the insulator on the channel with PET-MAD, 10 runs (228 atoms): 677 to 1,354 s each on 16 vCPUs (AMD EPYC, Intel Xeon).", "r²SCAN relaxation of the stack in our DFT code, 10 runs (228 atoms): 340 to 886 s each on 16 vCPUs (AMD EPYC, Intel Xeon)."]}